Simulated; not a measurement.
{"formula": "Mg6IrPt2", "space_group": "P-3m1", "property": "relaxed structure and formation energy", "method": {"name": "r²SCAN", "program": "our DFT code", "known_error": "On alloys and other crystals with few anions or none in our tests, it missed measured formation enthalpies by 0.05 eV per atom and volumes by 1.5% on average. Its competing phases and elements may have used any of our builds. Put on one zero, their energies agreed within 0.13 meV per atom in nine of ten, but about one magnetic run in fifty ended in another state."}, "notes": ["A learned potential took the relaxation's first steps, and DFT finished it. No distortion of lower symmetry was looked for, except any that an order of spins or orbitals brings, so the crystal may be unstable against one.", "The values with spin–orbit coupling rest on a further run, with no atom moved. All the others leave it out. In our tests on six compounds, our DFT code and VASP differed by 0.01 eV per atom on average in the coupling's effect on the formation energy.", "The hull is built from a list of measured and predicted phases of these elements, in the same method. Most of those were relaxed by a learned potential and then loosely by DFT, which in a few left the potential's cell as it was.", "In our tests the cohesive energies of 22 transition metals missed by 0.4 eV per atom on average, and a compound carries its elements' errors in proportion.", "The states at the Fermi level are averaged over about 0.1 eV.", "A label such as Mg1 counts that element's sites, in the structure's order.", "The formation energy is relative to hcp Mg, fcc Ir and fcc Pt.", "Our list of phases has no other structure of this formula, so none was compared."], "values": {"formation_energy_eV_per_atom": -0.533, "energy_above_hull_meV_per_atom": 82, "cohesive_energy_eV_per_atom": 3.73, "band_gap_eV": 0.0, "states_at_fermi_level_per_eV_per_atom": 0.33, "unenhanced_sommerfeld_coefficient_mJ_per_K2_per_mol_of_atoms": 0.78, "density_g_per_cm3": 8.01, "volume_Å3_per_atom": 16.78, "magnetic_order": "none", "formation_energy_with_spin_orbit_eV_per_atom": -0.509, "band_gap_with_spin_orbit_eV": 0.0, "states_at_fermi_level_with_spin_orbit_per_eV_per_atom": 0.34, "dimensions_of_bonding": 3, "is_polar": false, "nearest_neighbours_Å": {"Mg–Ir": 2.54, "Mg–Pt": 2.66}, "neighbours": {"Mg1": "1 Ir at 2.54 Å, 3 Pt at 2.66 Å and 6 Mg (3 at 2.86 and 3 at 3.18 Å)", "Mg2": "3 Ir at 2.72 Å, 4 Pt (1 at 2.81 and 3 at 2.95 Å) and 7 Mg (1 at 2.95, 3 at 2.99 and 3 at 3.18 Å)", "Mg3": "4 Pt (1 at 2.72 and 3 at 3.07 Å) and 7 Mg (3 at 2.85, 3 at 2.86 and 1 at 2.95 Å)", "Ir": "8 Mg (2 at 2.54 and 6 at 2.72 Å) [cube]", "Pt": "11 Mg at 2.66 to 3.07 Å"}, "shortest_distances_of_other_pairs_Å": {"Ir–Pt": 3.34}, "lowest_mixture_of_other_formulas": [{"formula": "Mg2Pt", "space_group": "I4/mcm", "share_of_atoms": 0.667, "formation_energy_eV_per_atom": -0.739, "structure_is_from": "the Materials Project"}, {"formula": "Mg3Ir", "space_group": "P6_3cm", "share_of_atoms": 0.222, "formation_energy_eV_per_atom": -0.35, "structure_is_from": "the Materials Project"}, {"formula": "MgIr", "space_group": "Cmce", "share_of_atoms": 0.111, "formation_energy_eV_per_atom": -0.401, "structure_is_from": "the Materials Project"}], "energy_above_that_mixture_meV_per_atom": 82}, "structure": {"cell": {"a": 4.534, "c": 8.483}, "sites": [["Mg", "2c", 0, 0, 0.299], ["Mg", "2d", "1/3", "2/3", 0.0856], ["Mg", "2d", "1/3", "2/3", 0.4336], ["Ir", "1a", 0, 0, 0], ["Pt", "2d", "1/3", "2/3", 0.7548]], "relaxed_in": "r²SCAN", "before_relaxation": {"source": "a calculated one from the Alexandria database", "space_group": "P-3m1", "cell": {"a": 4.571, "c": 8.592}, "sites": [["Mg", "2c", 0, 0, 0.2977], ["Mg", "2d", "1/3", "2/3", 0.0839], ["Mg", "2d", "1/3", "2/3", 0.432], ["Ir", "1a", 0, 0, 0], ["Pt", "2d", "1/3", "2/3", 0.7504]]}}, "notes_on_the_results": {"notes": ["No lower state came from starting with parallel or opposed spins."]}, "run_times": {"relaxation_and_ground_state": ["The learned potential PET-MAD, first guess at the structure, which DFT may not use (9 atoms): 9 s on 4 vCPUs (AMD EPYC).", "Our DFT code, r²SCAN single point, 7 runs (9 atoms): from 11 s (75 k-points, spin-polarised) to 19 s (243 k-points, spin-polarised, light settings) on 4 vCPUs, summing to 86 s.", "Our DFT code, r²SCAN single point, 3 runs (18 atoms, 144 k-points, spin-polarised, light settings): 9 to 17 s each on 16 vCPUs (AMD EPYC), summing to 41 s.", "Our DFT code, r²SCAN relaxation (9 atoms, 320 k-points, 5 steps): 8 s on 16 vCPUs (AMD EPYC).", "Our DFT code, r²SCAN single point with band energies (9 atoms, 375 k-points, bands at 208 k-points): 7 s on 16 vCPUs (AMD EPYC).", "Our DFT code, r²SCAN single point with density of states (9 atoms, 196 k-points, 1,568-point k-mesh for the density of states): 9 s on 16 vCPUs (AMD EPYC).", "Our DFT code, r²SCAN+SOC single point with density of states (9 atoms, 196 k-points, 1,568-point k-mesh for the density of states): 16 s on 16 vCPUs (AMD EPYC).", "Together these used 28 vCPU-minutes."]}}